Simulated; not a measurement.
{"property": "core-level binding energies and their shifts (XPS)", "surface": "bare anatase TiO₂(101)", "species": "SiMe3(NMe2) ((dimethylamino)trimethylsilane), adsorbed whole. Its N is bonded to 1 Ti of the surface.", "structure_from": "r²SCAN+rVV10 in our DFT code relaxed it, after a search with a learned potential. It's the lowest structure found in which the adsorbate stays whole, and its reactions, which may lead lower, weren't searched for. In that functional it lies at -1.25 eV from the clean slab and the free adsorbate.", "series": ["Core levels after adsorption of trimethylsilyl compounds, Me3SiX, on bare anatase TiO₂(101), changing the group X", "Core levels after adsorption of SiMe3(NMe2) on bare oxides, changing the oxide", "Core levels after adsorption of SiMe3(NMe2) on bare TiO₂ and SrTiO₃, changing the form and face"], "slab": "The slab was cut from the bulk crystal, with 4 corrugated layers, of which the lowest is held. Its back is bare and relaxed. Here its cell has 96 O, 48 Ti, Si, 5 C, 15 H and N in all, on 1.16 nm², which makes 0.86 of the added species per nm².", "definition": "A binding energy is the energy that takes one electron out of that atom's core shell, with the other electrons relaxed and the nuclei held, as in the main line of an X-ray photoelectron spectrum (XPS). It counts from the clean face's vacuum level, with the substrate's own lines held where they are on the clean face, as spectra are aligned in practice. A measured spectrum counts from the sample's Fermi level, and so lies several eV lower, so it's the distances between the lines here, the substrate's included, that compare with one. A shift is this line less the other, so that a positive one is a higher binding energy. Its initial-state part is the change in the depth of the shell's Kohn–Sham level without a hole, and its final-state part is the rest, which is negative where the hole is better screened. Satellites, multiplets and vibrations are left out.", "method": "Plane-wave PAW DFT in VASP 6.6.1, in r²SCAN, HSE06 and PBEsol, all on that one structure, with a cutoff of 450 eV, real-space projectors, Gaussian smearing of 0.05 eV, the Γ point, and the Coulomb kernel cut off across the vacuum. The PAW files are O, Ti_sv, Si_GW, C, H and N_GW. Each energy is the difference of two self-consistent total energies, with and without the hole (ΔSCF). The hole is spherical and has no spin, and the rest of the core is frozen. The runs have no spin. The electron leaves the slab. Our own classical correction turns the thin slab, with a hole in every cell, into a thick solid with one hole. It treats the hole as a charge in a layered dielectric (after Komsa and Pasquarello, Phys. Rev. Lett. 110, 095505, 2013), whose permittivity is the slab's own answer to a field in r²SCAN. With a hole the bands' fillings are held, with few or no empty bands, so VASP's warnings of too few bands and of their order are expected. The energy is minimised until a step gains under 3 meV, or for at most 16 steps (twice, if those still gain over 30), in PBEsol from the ground state's orbitals, and then in each other functional from the last one's. That aims at the state which grows out of the ground state, though where the hole pulls an empty level down, electrons can drift into it. Charges are Bader's, from critic2, and count the hole's own. They're only a rough guide to a shift, since a hole makes its atom's basin swell, and the border between two atoms of one element moves easily. So a species' gain of Bader electrons overstates what the hole draws from the slab, most of all where its atom is bonded to the surface. A bond here is a distance within about 0.4 Å of the sum of two covalent radii.", "scale": "The calculation gives only differences, so each functional is made to match one measured line of each element, which no shift depends on: Si 2p3/2 at 107.1 eV in SiH4 gas (our estimate from the 107.3 eV that Ozaki et al., 2016 give for Si 2p, which we take for the doublet's centre); N 1s at 405.52 eV in NH3 gas (as given by Jana and Herbert, 2023); C 1s at 290.84 eV in CH4 gas (as given by Wang and Chong, 2025); Ti 2p3/2 at 453.8 eV from the Fermi level in titanium (as given by the X-Ray Data Booklet), with HSE06 made to match r²SCAN on TiCl4 gas instead; O 1s at 539.9 eV in H2O gas (as given by Ozaki et al., 2016). ", "known_errors": "Our lab check was on OH, water and small molecules on oxides, half of them on TiO₂. r²SCAN missed 14 measured shifts between two lines of one element in one sample by 0.30 eV on average, or 11% of their mean size (HSE06 by 0.31 eV and PBEsol by 0.29 eV), and by 1.1 at most, and had the right sign in 14 of the 14 of 0.2 eV or more. It missed 4 distances between lines of unlike elements by 0.34 eV on average, or 0.16% (HSE06 by 0.26 eV and PBEsol by 0.53 eV), and by 0.5 at most. That met our own marks. It had no case like this one, with such a species on this sort of substrate, so these values' errors may be larger. A transition metal's own line in a compound is less sure: r²SCAN missed 6 measured shifts of Ti, Cr, Fe and Co between gases by 0.45 eV on average, or 18% (HSE06 by 0.30 eV). The scale of Ti is set in a metallic crystal, and carries over to other materials less well. On such scales r²SCAN's binding energies of gases were off from measurements by -0.1 to +0.1 eV for Sn, -1.2 to -0.3 eV for Ti, -1.1 to -0.3 eV for Cr, +0.3 to +0.4 eV for Fe and +0.2 to +0.9 eV for Co (at most 0.3%), and no other element was tested. A distance between such a line and another element's has that error too, and shifts between like compounds should be surer. On the molecules by which we chose the PAW files, r²SCAN's shifts differed on average from those of all-electron PySCF, whose whole core relaxes, by 0.18 eV for Si (7%; 6 molecules; 0.11 eV in the final-state part alone), 0.04 eV for N (1%; 8 molecules; 0.02 eV in the final-state part alone), 0.05 eV for C (1%; 10 molecules; 0.03 eV in the final-state part alone), 0.09 eV for Ti (3%; 3 molecules; 0.10 eV in the final-state part alone) and 0.03 eV for O (2%; 8 molecules; 0.05 eV in the final-state part alone). In tests on a few insulators and semiconductors, a line moved by 0.03 eV on average and 0.16 at most with the holes twice as far apart, at the same coverage (21 holes, in PBEsol); by 0.03 eV on average and 0.10 at most with a thicker slab (9 holes, in PBEsol); by 0.01 eV on average and 0.08 at most with a finer k-mesh (15 holes, in PBEsol); by 0.03 eV on average and 0.13 at most with a cutoff of 600 eV and exact projectors (9 holes, in r²SCAN). Between our thin slabs of one compound, the distance of the substrate's own lines from each other varies by up to about 0.4 eV (0.7 in SrTiO₃). No shift of a surface species from a free molecule was checked against measurements, and such a one also has the error of the face's vacuum level. The lines are for this coverage, and include the field of the species in the other cells. In three PBEsol tests outside metals, a quarter of the coverage moved a line by 0.14 to 0.37 eV, or 14 to 27% of the species' change to the vacuum level. A line also depends on its structure: bonds 0.02 Å shorter moved one molecule's Hf 4f by 0.22 eV.", "substrate": {"about": "Its own lines are of a hole on one atom near the clean slab's middle, which is only 6 Å under its outermost atoms, moved by their initial-state shifts to the mean of that element's atoms there.", "binding_energy_eV": {"Ti 2p3/2": {"r²SCAN": 463.4, "HSE06": 463.7, "PBEsol": 462.98}, "O 1s": {"r²SCAN": 535.58, "HSE06": 535.64, "PBEsol": 535.67}}, "electronic_permittivity_in_the_slab's_middle_in_r²SCAN": 5.3, "change_of_the_vacuum_level_from_the_clean_face's_in_r²SCAN_eV": -0.9}, "lines": [{"line": "Si 2p3/2", "atom": "Si1", "which_is": "Si in SiMe3(NMe2), bonded to N and 3 C", "atoms_like_it_with_itself": 1, "bond_lengths_ang": {"N": [1.82], "C": [1.86, 1.88, 1.88]}, "height_over_the_clean_face's_outermost_heavy_atom_ang": 2.6, "binding_energy_eV": {"r²SCAN": 106.14, "HSE06": 106.2, "PBEsol": 106.08}, "shifts": [{"from": "free SiMe3(NMe2)'s Si bonded to N and 3 C", "eV": {"r²SCAN": 0.28, "HSE06": 0.32, "PBEsol": 0.22}, "initial-state_part_in_r²SCAN_eV": 1.41, "final-state_part_in_r²SCAN_eV": -1.13}], "in_r²SCAN": {"bader_charge_without_and_with_the_hole_e": [2.84, 2.0], "species'_gain_of_bader_electrons_with_the_hole": 0.11, "correction_for_the_hole's_images_already_included_eV": 3.77}}, {"line": "N 1s", "atom": "N2", "which_is": "N in SiMe3(NMe2), bonded to 2 C and Si, and to Ti of the surface", "atoms_like_it_with_itself": 1, "bond_lengths_ang": {"C": [1.49, 1.49], "Si": [1.82], "surface Ti": [2.39]}, "height_over_the_clean_face's_outermost_heavy_atom_ang": 1.7, "binding_energy_eV": {"r²SCAN": 404.28, "HSE06": 404.4, "PBEsol": 404.38}, "shifts": [{"from": "free SiMe3(NMe2)'s N bonded to 2 C and Si", "eV": {"r²SCAN": 0.55, "HSE06": 0.63, "PBEsol": 0.49}, "initial-state_part_in_r²SCAN_eV": 2.14, "final-state_part_in_r²SCAN_eV": -1.59}], "in_r²SCAN": {"bader_charge_without_and_with_the_hole_e": [-1.47, -1.3], "species'_gain_of_bader_electrons_with_the_hole": 0.17, "correction_for_the_hole's_images_already_included_eV": 3.63}}, {"line": "C 1s", "atom": "C3", "which_is": "C in SiMe3(NMe2), bonded to 3 H and N", "atoms_like_it_with_itself": 2, "bond_lengths_ang": {"H": [1.09, 1.09, 1.1], "N": [1.49]}, "height_over_the_clean_face's_outermost_heavy_atom_ang": 2.0, "binding_energy_eV": {"r²SCAN": 290.57, "HSE06": 290.62, "PBEsol": 290.5}, "shifts": [{"from": "free SiMe3(NMe2)'s C bonded to 3 H and N", "eV": {"r²SCAN": -0.59, "HSE06": -0.55, "PBEsol": -0.64}, "initial-state_part_in_r²SCAN_eV": 0.78, "final-state_part_in_r²SCAN_eV": -1.37}], "in_r²SCAN": {"bader_charge_without_and_with_the_hole_e": [0.32, -0.81], "species'_gain_of_bader_electrons_with_the_hole": 0.13, "range_of_the_like_atoms'_initial-state_shifts_from_this_one_eV": [0.0, 0.23], "correction_for_the_hole's_images_already_included_eV": 3.63}}, {"line": "C 1s", "atom": "C4", "which_is": "C in SiMe3(NMe2), bonded to 3 H and Si", "atoms_like_it_with_itself": 3, "bond_lengths_ang": {"H": [1.09, 1.09, 1.09], "Si": [1.88]}, "height_over_the_clean_face's_outermost_heavy_atom_ang": 4.5, "binding_energy_eV": {"r²SCAN": 289.82, "HSE06": 289.88, "PBEsol": 289.83}, "shifts": [{"from": "free SiMe3(NMe2)'s C bonded to 3 H and Si (the one at 289.62 eV in r²SCAN, 1.88 Å from its heavy neighbour)", "eV": {"r²SCAN": 0.2, "HSE06": 0.24, "PBEsol": 0.14}, "initial-state_part_in_r²SCAN_eV": 1.15, "final-state_part_in_r²SCAN_eV": -0.95}], "in_r²SCAN": {"bader_charge_without_and_with_the_hole_e": [-0.76, -1.38], "species'_gain_of_bader_electrons_with_the_hole": 0.1, "range_of_the_like_atoms'_initial-state_shifts_from_this_one_eV": [-0.27, 0.05], "correction_for_the_hole's_images_already_included_eV": 4.02}}, {"line": "Ti 2p3/2", "atom": "Ti5", "which_is": "surface Ti bonded to 5 O, and to N of the species", "atoms_like_it_with_itself": 1, "bond_lengths_ang": {"O": [1.83, 1.9, 1.95, 1.98, 2.07], "species N": [2.39]}, "height_over_the_clean_face's_outermost_heavy_atom_ang": -0.6, "doubt": "Its energy was slow to settle, probably as electrons drifted into a level that the hole pulls down. So every functional's value may include some or all of that transfer, and a measured line may be split, or lie higher. ", "binding_energy_eV": {"r²SCAN": 463.34, "HSE06": 463.6, "PBEsol": 462.93}, "shifts": [{"from": "the substrate's own line", "eV": {"r²SCAN": -0.06, "HSE06": -0.09, "PBEsol": -0.05}, "initial-state_part_in_r²SCAN_eV": -0.07, "final-state_part_in_r²SCAN_eV": 0.01}], "in_r²SCAN": {"bader_charge_without_and_with_the_hole_e": [2.29, 2.07], "correction_for_the_hole's_images_already_included_eV": 3.28}}], "agreement_of_the_functionals": {"shifts_whose_sign_they_agree_on": 4, "shifts_whose_sign_they_disagree_on": 0, "other_shifts_within_0.1_eV_of_zero_in_one_or_more": 1, "their_mean_span": "0.09 eV, or 28% of the shifts' mean size"}, "clean_face's_top_atoms'_binding_energies_in_r²SCAN_eV": ["Ti bonded to 5 O, 0.9 Å deep: 463.26", "Ti bonded to 6 O, 1.4 Å deep: 463.46"], "structure": {"about": "In Å, with z along the outward normal. The atoms with lines are numbered, and the rest of the species and the slab's nearest atoms follow.", "cell_ang": [[11.325, 0.0, 0.0], [0.0, 10.247, 0.0], [0.0, 0.0, 28.0]], "atoms": ["Si1 0.00 0.00 0.00", "N2 1.47 -0.58 -0.91", "C3 1.64 -2.03 -0.67", "C4 0.29 -0.30 1.83", "Ti5 1.50 -0.11 -3.26", "C -0.25 1.83 -0.21", "H -0.50 2.10 -1.24", "H -1.09 2.12 0.43", "H 0.62 2.40 0.10", "C -1.52 -0.99 -0.48", "H -2.29 -0.32 -0.88", "H -1.96 -1.44 0.41", "H -1.33 -1.80 -1.18", "H 0.46 -1.35 2.08", "H -0.62 0.01 2.35", "H 1.11 0.28 2.24", "C 2.66 0.11 -0.36", "H 2.60 1.18 -0.53", "H 3.56 -0.26 -0.87", "H 2.77 -0.10 0.71", "H 0.81 -2.60 -1.09", "H 1.71 -2.24 0.41", "H 2.56 -2.38 -1.13", "O 1.54 1.59 -2.58", "O 1.51 0.84 -4.90", "O -0.39 -0.59 -3.28", "O 3.41 -0.62 -3.25", "O 1.51 -2.04 -3.99", "O 3.45 -3.62 -2.66", "O -0.42 -3.61 -2.65", "O -2.30 1.51 -2.63", "Ti -2.28 -0.11 -3.49", "Ti 1.51 2.66 -4.05", "O -0.38 3.06 -4.02", "O 5.28 1.50 -2.62", "O -2.27 -2.05 -4.06", "O 7.16 -0.62 -3.25", "Ti 3.39 -2.43 -4.07", "Ti -0.37 -2.43 -4.08", "Ti 5.29 -0.11 -3.50", "Ti -2.27 2.68 -4.05"]}, "run_times": ["the ground state of a slab in VASP, in PBEsol and then r²SCAN and then HSE06, with its answer to a field (166 atoms): 4,875 s on 16 vCPUs (Intel Xeon).", "a core hole of a slab in VASP, in PBEsol and then r²SCAN and then HSE06, 5 runs (166 atoms): 2,650 to 4,665 s each on 16 vCPUs (AMD EPYC, Intel Xeon)."]}